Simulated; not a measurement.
{"formula": "CuPSe3", "space_group": "P4_2/mnm", "property": "band gap under pressure", "method": {"name": "r²SCAN, from cells of slightly less and more volume with the shape and atoms relaxed, at 0 K", "program": "dft", "known_error": "In our tests of r²SCAN on nine mostly stiff crystals without moments, the gap's dE/d ln V was on average 1.0 eV from the measured one and its dE/dP 7 meV per GPa, though a soft crystal's error per GPa can be many times that."}, "notes": ["The remaining notes are on the crystal's structure and ground state.", "r²SCAN puts Cu's and Ag's filled d levels too high, so such a compound's gap is typically 0.6 to 1.1 eV too narrow, and can close."], "caution": "Some of these results are doubtful; see the notes after them.", "values": {"gap_slope_with_pressure_meV_per_GPa": -62.9, "gap_slope_with_log_volume_eV": 1.41, "least_direct_gap_slope_with_log_volume_eV": null, "hydrostatic_bulk_modulus_GPa": 22.3}, "structure": {"cell": {"a": 5.568, "c": 15.898}, "sites": [["Cu", "4d", 0, 0.5, 0.25], ["P", "4e", 0, 0, 0.096], ["Se", "4f", 0.2159, 0.2159, 0], ["Se", "8j", 0.2564, 0.2564, 0.3359]], "relaxed_in": "r²SCAN", "starting_structure": "a guess, made by putting other elements into another crystal's structure, and relaxing or resizing it with learned potentials"}, "ground_state": {"method": "r²SCAN", "program": "dft", "energy_above_hull_meV_per_atom": 8, "band_gap_eV": 0.79, "magnetic_order": "none"}, "notes_on_the_results": {"notes": ["With 2% less and more volume (steps of 0.02 in ln V), and the shape and atoms relaxed, the pressure changes by +0.47 and −0.42 GPa, which is a bulk modulus of 22.3 GPa. Each 1% of volume changes a by 0.51% and c by −0.02%.", "The r²SCAN gap changes by −30 meV when squeezed and by +26 meV when stretched, so dE/d ln V is 1.41 eV and dE/dP is −62.9 meV per GPa.", "The least direct gap changes by −32 meV when squeezed and by +4 meV when stretched. Those make no single slope. The squeezed side alone gives a dE/d ln V of 1.60 eV and the stretched side 0.18, and neither counts as a result."]}, "run_times": {"this_property": ["r²SCAN relaxation in a fixed cell, 5 runs (20 atoms, 100 k-points): from 12 s (1 step) to 27 s (5 steps) on 16 vCPUs (AMD EPYC), summing to 86 s.", "r²SCAN single point with band energies, 3 runs (20 atoms, 50 k-points, bands at 24 k-points): 14 to 15 s each on 16 vCPUs (AMD EPYC), summing to 44 s.", "Together these used 35 vCPU-minutes."]}}